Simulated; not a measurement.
{"formula": "NaTl3Cu4Te2O12", "space_group": "C2/m", "property": "refractive index and optical absorption", "method": {"name": "r²SCAN by independent particles, moved to HSE06's gap, without excitons, local fields, phonons or spin–orbit coupling", "program": "dft", "known_error": "We have no test on magnets, and in our tests on 54 other crystals with direct gaps over 1.2 eV, it missed the refractive index measured below the gap by 3% on average."}, "notes": ["The onsets share the error of HSE06's gap. In our tests on nine magnetic oxides of copper, HSE06's gap was always wider than the measured one, by 1.4 eV on average.", "The remaining notes are on the crystal's structure and ground state.", "r²SCAN binds monovalent Cu in oxides too weakly against divalent Cu and the metal, by about 0.1 eV for each Cu atom in our test against measurement. So it makes Cu₂O unstable against CuO and Cu, though the real one is stable.", "r²SCAN can choose the wrong magnetic order, or give one to a crystal that really has none."], "caution": "Some of these results are doubtful; see the notes after them.", "values": {"refractive_index_at_long_wavelengths": 2.11, "electronic_permittivity": 4.44, "refractive_index_at_589_nm": 2.19, "refractive_index_at_589_nm_by_polarisation": {"at 4° from a": 2.06, "along b": 2.19, "nearly perpendicular to the ab plane": 2.3}, "birefringence_at_long_wavelengths": 0.191, "birefringence_at_589_nm": 0.237, "abbe_number": 17, "onset_of_direct_absorption_at_1_per_μm_eV": 3.3, "onset_above_band_gap_eV": 0.21, "onset_of_direct_absorption_at_10_per_μm_eV": 3.66, "direct_absorption_at_589_nm_per_μm": 0, "efficiency_of_an_ideal_solar_cell_0.5_μm_thick_by_direct_absorption_percent": 2.1}, "structure": {"cell": {"a": 13.003, "b": 9.377, "c": 5.236, "beta": 104.82}, "sites": [["Na", "2a", 0, 0, 0], ["Tl", "2b", 0, 0.5, 0], ["Tl", "4h", 0, 0.2501, 0.5], ["Cu", "8j", 0.2368, 0.1639, 0.2594], ["Te", "4i", 0.2128, 0, 0.764], ["O", "4i", 0.1116, 0, 0.4352], ["O", "4i", 0.3046, 0, 0.1333], ["O", "8j", 0.1415, 0.1505, 0.9062], ["O", "8j", 0.1981, 0.3567, 0.352]], "relaxed_in": "r²SCAN", "starting_structure": "a calculated one from the Materials Project"}, "ground_state": {"method": "r²SCAN", "program": "dft", "energy_above_hull_meV_per_atom": 10, "magnetic_order": "antiferromagnetic"}, "notes_on_the_results": {"notes": ["Every transition is moved up by 1.99 eV, which makes the least direct gap 3.26 eV, as in HSE06. The band gap in HSE06 is 3.09 eV, and without phonons nothing is absorbed between the two.", "The transition across r²SCAN's least direct gap is weak: its Kane energy 2|p|²/m is 0.05 eV, as a mean over polarisations. The first transition at that point whose mean Kane energy is 1 eV or more lies 2.95 eV higher.", "Some polarisation reaches 1 per μm at 3.26 eV, and at 3.39 eV all of them do, a spread of 0.13 eV. The first polarisation lies along b and the last at 27° from a, 90° apart.", "Up to 10 eV, the mean ε₂, smoothed, has peaks of 2.0 at 3.8 eV, 4.9 at 6.2 eV and 3.9 at 7.8 eV.", "Sunlight (AM1.5G) offers 1.4 mA/cm² above the band gap of 3.09 eV, of which a film 500 nm thick on a mirror, with no reflection at its front, absorbs 0.8 by direct transitions. With only the radiative loss of a perfect absorber with that gap, a film's efficiency would be 2.1%. That is as uncertain as the absorption near the edge.", "The shift exceeds the gap that it corrects, so the strength of the absorption near the edge is uncertain. Where that absorption is strong, the index is uncertain too, even at long wavelengths. In a magnet one shift for all transitions is crude, and those within an ion's own shell, which colour many such crystals, are missing. If p, d or f levels of Tl and Te form a band edge, spin–orbit coupling mixes them, which can brighten a weak or forbidden transition, though not one that parity forbids, and can shrink the spread between polarisations.", "The remaining notes are on the crystal's structure and ground state.", "Without a U, the gap in r²SCAN of a compound with moments on an open d shell can be several times too narrow."]}, "run_times": {"this_property": ["HSE06 single point with band energies (44 atoms, 16 k-points, bands at 3 k-points, spin-polarised): 2.3 min on 32 vCPUs (AMD EPYC).", "r²SCAN single point with independent-particle optics, 2 runs (44 atoms, 72 k-points, spin-polarised): 76 s (1 k-point for the optics, 56 empty bands) and 58 min (132 empty bands) on 16 vCPUs (AMD EPYC).", "Together these used 17 vCPU-hours."]}}